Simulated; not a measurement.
{"property": "adsorption energy", "adsorbate": "Sn(NMe2)4", "adsorbate_name": "tetrakis(dimethylamido)tin", "adsorbate_formula": "C8H24N4Sn", "surface": "bare wurtzite ZnO(10-10)", "series": ["Adsorption of the compounds M(NMe2)4 on bare wurtzite ZnO(10-10), changing the central atom M", "Adsorption of Sn(NMe2)4 on the bare nonpolar faces of hexagonal semiconductors, changing the compound", "Adsorption of Sn(NMe2)4 on bare oxides, changing the oxide", "Adsorption of Sn(NMe2)4 on wurtzite ZnO(10-10), changing how the surface is ended"], "definition": "The energy of the slab with one adsorbate, less those of the relaxed clean slab and the free adsorbate, so that a negative one means binding. It has no zero-point, thermal or spin–orbit term.", "method": "Plane-wave PAW DFT, with a dipole correction and Gaussian smearing of 0.01 eV, extrapolated to none. r²SCAN+rVV10 relaxed the slabs at a cutoff of 570 eV with the Γ point. rev-vdW-DF2, RPBE-D3, HSE06-D3 and ωB97M-V are self-consistent single points on those structures, at 510 eV (570 for ωB97M-V). D3 is the dftd3 library's, with zero damping for RPBE and Becke–Johnson damping for HSE06. The free adsorbate is in a box, at Γ, relaxed from a conformer that the learned potential OrbMol chose. The DFT code's cutoffs are the middle of a smooth edge, and its single points have its search for lower electronic states. The slab's runs have no spin, and that with the adsorbate was tested for a magnetic state.", "slab": "The slab was cut from the bulk crystal, with 4 bilayers, of which the lowest 2 are held. Its back is bare and relaxed. Its cell has 64 Zn and 64 O, and one adsorbate on one side, which is 0.75 per nm².", "search": "The learned potential PET-MAD with D3 and another learned potential proposed poses from 240 starts and 48 further moves. DFT took a few steps in 10 trials, and went on to relax 3. The search was for the whole molecule, and didn't look for its reactions, whose products may lie much lower. Starts were put in contact, so a barrier may lie between the gas and a structure here.", "known_errors": "Against 25 measured energies of small molecules on bare MgO, TiO₂ and ZnO, r²SCAN+rVV10 passed our check. It missed them by 0.12 eV on average (20% of their mean), always binding too strongly, and changes between like cases by 0.08 eV (23%). The other methods' errors in the energies were 9% in rev-vdW-DF2, 17% in RPBE-D3, 24% in HSE06-D3 and 19% in ωB97M-V. None of those adsorbates had Sn, so this case counts as unchecked. In 76 adsorptions of molecules on silicon and, less often, its oxide and nitride, mostly weak ones, the mean differences from our values corrected to CCSD(T) were 8% (0.05 eV) for r²SCAN+rVV10, 10% for rev-vdW-DF2, 12% for ωB97M-V, 15% for RPBE-D3 and 17% for HSE06-D3. In 70 random cases, two searches that were at least as thorough as this one differed by over 0.05 eV in five (by up to 1.2 eV, or about 50%), and in a sixth only one of them found a minimum with the molecule whole. So a lower structure is missed in a few per cent or more. In 25 cases, 1.3 to 2 times the area moved the energy by 0.02 eV on average (1%), and 0.19 at most. In 27 cases on nine crystalline faces, a slab half as thick again moved it by 0.01 eV on average (1%) and 0.08 at most, but on rutile TiO₂(110) the thickness moved it by up to 0.3 eV (12%).", "adsorption_energy_eV": {"r²SCAN+rVV10": -3.6, "rev-vdW-DF2": -3.04, "RPBE-D3": -3.5, "HSE06-D3": -3.51, "ωB97M-V": -3.59}, "agreement": "The 5 functionals agree on the sign. They span 0.56 eV, or 16% of r²SCAN+rVV10's value.", "log10_of_the_desorption_rate_per_s": {"about": "Only an estimate, which takes the binding energy for the barrier. Its prefactor of 1e16 per second is assumed, and could be off by two or three powers of ten. Each 0.1 eV of error in the energy is about another, and r²SCAN+rVV10 mostly binds too strongly, so the true rate is probably higher, and may lie outside the range. A reaction may come first.", "150 °C": {"r²SCAN+rVV10": -27, "range_over_the_functionals": [-27, -20]}, "300 °C": {"r²SCAN+rVV10": -16, "range_over_the_functionals": [-16, -11]}}, "in_r²SCAN+rVV10": {"geometry": {"about": "A bond here is a distance within 0.4 Å of the sum of two covalent radii, or 0.3 Å with H.", "binding": "Its Sn is bonded to 1 O of the surface; 2 of its N are each bonded to 1 Zn of the surface.", "bonds_to_the_surface": {"adsorbate Sn (which had bonds to 4 N) to surface O (which had bonds to 3 Zn)": {"ang": [2.09], "bond_index_ICOBI": [0.57]}, "adsorbate N (which had bonds to 2 C and 1 Sn) to surface Zn (which had bonds to 3 O)": {"ang": [1.98, 2.02], "bond_index_ICOBI": [0.29, 0.28]}}, "height_of_its_lowest_N_over_the_outermost_O_ang": 1.88, "its_most_changed_bonds_free_and_adsorbed_ang": {"Sn–N": [[2.033, 2.274], [2.033, 2.255], [2.033, 2.047], [2.033, 2.025]], "C–N": [[1.45, 1.478], [1.451, 1.478], [1.451, 1.47], [1.451, 1.469]], "C–H": [[1.091, 1.102], [1.102, 1.091], [1.102, 1.095], [1.098, 1.105]]}, "largest_move_in_the_slab_but_for_H_ang": {"Zn": 0.45}, "shortest_distance_to_its_periodic_images_ang": 2.23}, "parts_of_the_energy_eV": {"straining_the_slab": 0.95, "straining_the_adsorbate": 2.03, "between_its_periodic_images_without_the_slab": 0.02, "joining_the_two_in_those_shapes": -6.6}, "rVV10's_term_within_the_whole_eV": -0.97, "bader_charges_e": {"net_on_the_adsorbate's_atoms": 0.13, "at_its_closest_bonds_before_and_after": {"adsorbate Sn (which had bonds to 4 N)": [2.14, 2.24], "surface O (which had bonds to 3 Zn)": [-1.25, -1.29], "adsorbate N (which had bonds to 2 C and 1 Sn)": [-1.23, -1.19], "surface Zn (which had bonds to 3 O)": [1.25, 1.26]}}, "dipole_of_the_free_adsorbate_debye": 0.0, "shift_of_the_vacuum_level_on_adsorption_eV": -0.7, "other_relaxed_structures": [{"binding": "2 of its N are each bonded to 1 Zn of the surface; its Sn is bonded to 1 O of the surface.", "closest_bonds": ["adsorbate N (which had bonds to 2 C and 1 Sn) to surface Zn (which had bonds to 3 O), 1.97 Å", "adsorbate Sn (which had bonds to 4 N) to surface O (which had bonds to 3 Zn), 2.11 Å"], "energy_from_the_same_zero_eV": -3.44}, {"binding": "2 of its N are each bonded to 1 Zn of the surface.", "closest_bonds": ["adsorbate N (which had bonds to 2 C and 1 Sn) to surface Zn (which had bonds to 3 O), 2.08 Å", "adsorbate N (which had bonds to 2 C and 1 Sn) to surface Zn (which had bonds to 3 O), 2.10 Å"], "energy_from_the_same_zero_eV": -2.8}], "structure": {"about": "In Å, from the slab's nearest atom, with z along the outward normal.", "cell_ang": [[12.903, 0.0, 0.0], [0.0, 10.392, 0.0], [0.0, 0.0, 33.0]], "adsorbate": ["Sn 0.05 2.24 2.22", "C -1.91 4.54 2.11", "N -0.45 4.42 1.91", "C 0.19 5.31 2.89", "H -2.24 5.57 1.87", "H -2.18 4.35 3.15", "H -2.46 3.81 1.50", "H 1.27 5.35 2.74", "H 0.00 4.98 3.92", "H -0.21 6.32 2.77", "C 2.21 1.91 4.33", "N 1.81 2.63 3.15", "C 2.88 3.43 2.60", "H 1.41 1.27 4.70", "H 2.48 2.60 5.14", "H 3.09 1.27 4.15", "H 2.55 3.93 1.68", "H 3.21 4.19 3.31", "H 3.75 2.82 2.31", "C -0.69 -0.87 2.62", "N 0.29 -0.01 1.96", "C 1.64 -0.50 2.28", "H -0.53 -1.91 2.31", "H -0.62 -0.80 3.72", "H -1.71 -0.59 2.34", "H 1.83 -1.47 1.81", "H 1.77 -0.62 3.36", "H 2.39 0.23 1.95", "C -1.20 2.58 4.96", "N -1.36 1.95 3.67", "C -2.74 1.59 3.40", "H -0.18 2.92 5.11", "H -1.45 1.88 5.77", "H -1.86 3.46 5.09", "H -2.89 1.30 2.36", "H -3.42 2.44 3.59", "H -3.07 0.76 4.05"], "nearest_atoms_of_the_slab": ["Zn 0.00 0.00 0.00", "Zn -0.06 5.21 0.08", "O -0.05 2.06 0.14", "O -3.21 1.95 0.03", "Zn -3.22 5.40 -0.36", "Zn 3.17 0.09 -0.38", "Zn 3.16 5.39 -0.33", "O 3.16 1.91 -0.03", "O -3.24 7.22 0.00", "O -0.03 -3.28 0.02", "O -1.63 4.56 -1.00", "Zn -1.67 2.62 -0.89", "O 3.18 -3.19 0.01", "O 1.55 4.55 -0.91", "Zn 1.54 -2.64 -0.83", "O 1.54 -0.65 -1.00", "Zn -3.23 0.14 -0.36", "Zn 1.60 2.60 -0.88", "O -1.58 -0.62 -0.93", "Zn 4.78 2.58 -0.80", "Zn -1.60 -2.62 -0.81", "O 4.78 4.55 -0.94", "O -4.85 4.55 -0.94", "Zn -4.84 2.59 -0.78", "O 6.42 2.01 0.02", "O 4.83 -0.65 -0.96"]}}, "orbital_levels_from_the_vacuum_eV": {"about": "A thin slab's edges differ from a thick crystal's, and may be those of either face. An empty level within 1.2 eV of the vacuum is left out.", "r²SCAN+rVV10": {"clean_slab_over_the_whole_zone": {"highest_filled": -5.9, "lowest_empty": -4.64}, "free_adsorbate": {"highest_filled": -4.72}, "with_the_adsorbate_on_the_mesh": {"highest_filled": -4.74, "lowest_empty": -3.92, "shares_of_those_on_the_adsorbate": [0.98, 0.03]}}, "HSE06": {"clean_slab_over_the_whole_zone": {"highest_filled": -6.7, "lowest_empty": -4.16}, "free_adsorbate": {"highest_filled": -5.41}, "with_the_adsorbate_on_the_mesh": {"highest_filled": -5.39, "lowest_empty": -3.49, "shares_of_those_on_the_adsorbate": [0.98, 0.02]}}}, "runs_below": "They are those on the slab with its adsorbate, and any that ran out of memory. The references' had like inputs, and are left out with their warnings. The first steps were stopped after six on purpose, which the DFT code can call a failure.", "run_times": ["run in the DFT code that needed more memory, 5 runs: 44 to 1,027 s each on 8 vCPUs (AMD EPYC, Intel Xeon).", "relaxations with a learned potential, and not DFT (165 atoms): 51 s on one shared H100.", "search for poses with the learned potential PET-MAD-S 1.6.0 and D3 (165 atoms): 2,954 s on 16 vCPUs (AMD EPYC).", "r²SCAN+rVV10 first steps from several poses in the DFT code, 3 runs (165 atoms): 366 to 2,368 s each on 8 vCPUs (AMD EPYC, Intel Xeon).", "r²SCAN+rVV10 relaxation, 3 runs (165 atoms): 103 to 664 s each on 8 vCPUs (Intel Xeon).", "r²SCAN+rVV10 single point, 3 runs (165 atoms): 127 to 181 s each on 16 vCPUs (AMD EPYC).", "rev-vdW-DF2 and RPBE single points (165 atoms): 53 s on 8 vCPUs (AMD EPYC).", "HSE06 single point (165 atoms): 712 s on 8 vCPUs (Intel Xeon).", "ωB97M-V single point (165 atoms): 1,035 s on 16 vCPUs (AMD EPYC)."]}